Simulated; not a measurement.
{"formula": "RhGeF6", "space_group": "P-1", "property": "magnetic ordering temperature, exchange couplings and magnons", "method": {"name": "r²SCAN fit to collinear orders' energies, with a classical Monte Carlo", "program": "The DFT code and UppASD 6.0.2", "known_error": "On insulators in our tests, it came within a quarter of the measured ordering temperature for 8 of 17, and was mostly too high."}, "notes": ["These values belong to the calculated collinear order, which may well not be the real one, and another order would have others.", "The couplings are from the energies of collinear orders, with the relaxed crystal held. 20 runs were made, in cells of up to 32 atoms. The k-meshes have 24 to 60 points.", "The model leaves out anisotropy, which can hold a collinear order against a small gain.", "The Curie–Weiss temperature is much rougher than an ordering temperature, and can have the wrong sign where couplings compete.", "A coupling's neighbours are the number of such pairs that an atom of its first site has, on average.", "With the same couplings, quantum spins S would have mean-field and Curie–Weiss temperatures (S + 1)/S times as large as these classical ones.", "The remaining notes are on the crystal's structure and ground state.", "r²SCAN can choose the wrong magnetic order, or give one to a crystal that really has none."], "caution": "Some of these results are doubtful; see the notes after them.", "structure": {"cell": {"a": 4.865, "b": 5.064, "c": 5.261, "alpha": 63.94, "beta": 89.71, "gamma": 61.03}, "sites": [["Rh", "1a", 0, 0, 0], ["Ge", "1f", 0.5, 0, 0.5], ["F", "2i", 0.123, 0.1513, 0.2606], ["F", "2i", 0.2643, 0.1514, 0.7321], ["F", "2i", 0.4446, 0.4132, 0.2878]], "relaxed_in": "r²SCAN", "starting_structure": "a calculated one from the Alexandria database"}, "values": {"curie_temperature_K": null, "mean_field_temperature_K": null, "curie_weiss_temperature_K": 1.2, "model_keeps_the_order": false, "magnon_bandwidth_meV": null, "mean_spins_with_what_they_induce_μB": {"Rh": 1.0}, "chief_couplings": [{"pair": "Rh–Rh", "distance_Å": 4.87, "neighbours": 2, "J_meV": -0.02}, {"pair": "Rh–Rh", "distance_Å": 5.04, "neighbours": 2, "J_meV": 0.09}, {"pair": "Rh–Rh", "distance_Å": 5.26, "neighbours": 2, "J_meV": -0.11}, {"pair": "Rh–Rh", "distance_Å": 5.47, "neighbours": 2, "J_meV": 0.28}, {"pair": "Rh–Rh", "distance_Å": 5.47, "neighbours": 2, "J_meV": -0.09}]}, "ground_state": {"method": "r²SCAN", "program": "dft", "energy_above_hull_meV_per_atom": 26, "magnetic_order": "ferromagnetic", "kind_of_order_is_decided_in_this_method": false}, "notes_on_the_results": {"notes": ["They are fitted to E = −Σ J e·e over pairs of unit vectors, so a positive J favours parallel spins. There are 7 couplings, out to 7.1 Å, which take in those of longer bonds. Of the couplings, 2 are too small to tell from none, and taken as none. The fit misses the energies by 0.01 meV per spin, where those energies span 0.96 meV per spin. One of the orders lies 0.28 meV per spin below the calculated order.", "All of one atom's couplings add up to: Rh +0.31 meV.", "Cooled in UppASD, the model ends in a spiral or canted state, 0.25 meV per spin below this order. That gain is 62.2% of the cooled state's energy. In that state the Rh–Rh pairs at 5.26 Å that are parallel in this order have a mean cosine of −0.87, and the Rh–Rh pairs at 5.47 Å that are parallel in this order have a mean cosine of −0.01.", "In a classical Monte Carlo (UppASD) the cooled state orders at 1.6 K, against 3.1 K in mean field. Since that state isn't the collinear order that was calculated, neither of its temperatures is given as a value. In one direction the order has next to no stiffness, so the Monte Carlo's figure depends much on the shape of the sample that was simulated, and isn't given as a value.", "The remaining notes are on the crystal's structure and ground state.", "The magnetic order is undecided, since the lowest states are too close to rank with confidence.", "The gap depends on the order: in r²SCAN and on the same k-points, another state, with opposed spins and no net moment, has a gap that is 0.18 eV wider.", "Without a U, the gap in r²SCAN of a compound with moments on an open d shell can be several times too narrow.", "The ground state leaves out spin–orbit coupling, which is strong on Rh, and can change or remove the moments, and with them the order and any gap."]}, "run_times": {"this_property": ["r²SCAN single point, 20 runs (spin-polarised): from 7 s (16 atoms, 60 k-points) to 19 s (32 atoms, 30 k-points) on 16 vCPUs (AMD EPYC), summing to 3.8 min.", "UppASD, classical Heisenberg Monte Carlo temperature scan with the model's ground state (1 spin and 5 couplings per cell, supercells of some thousands of spins): 5.0 min on 16 vCPUs (AMD EPYC).", "Together these used 2.3 vCPU-hours."]}}